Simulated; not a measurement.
{"material": "amorphous SiO₂/largely crystalline HfO₂ with an oxide layer of 50% Li and 50% Sc", "family": "dipole layers between amorphous silica and largely crystalline hafnia", "design": {"dopant": "Sc", "codopant": "Li", "share": 50}, "added_cations_1e14_per_cm2": {"Li": 3.63, "Sc": 3.63}, "method": "Learned potentials made this structure. NEP89 quenched the two films, and PET-MAD relaxed them, and then, with every mass set to 25 u, melted the middle of the stack at 5000 K, held it at 3200 K for 4.5 ps, cooled it to 1400 K in 9 ps and then to 100 K, and relaxed it. r²SCAN at 500 eV (PAW, Γ point, dipole correction) then relaxed it for up to 12 steps, towards 0.12 eV/Å. Atoms tagged 0 stayed where the potentials put them, and those tagged 2 moved as one body. The undoped stacks' and crystalline oxides' values were calculated beforehand in the DFT code, with the same PAW files. A threshold shift is the vacuum step of a blank, which is the same stack with a layer of HfO₂, less this stack's.", "check_against_measurements": "This method missed its check: for six elements, differences between mean shifts were 0.32 V off, where 0.25 was allowed and predicting no change gives 0.44. That supports a large change's direction, and not its size. The other quantities are unchecked. No measured shift was compared for Li. Measured with Sc alone, in other stacks: −0.05 V for a whole film of its oxide, with fixed charge taken out (Adachi et al., ECS Transactions 11(4), 157, 2007).", "limits": "There is no silicon channel, gate metal or fixed charge, and the layer was put at the interface by hand. The potentials have no explicit long-range electrostatics. PET-MAD's energies favour large dipoles more than r²SCAN's do, so it probably exaggerates differences between layers. The slab's free faces can set its gap. The melt's height is fixed by an assumed volume for each oxide, which the added thickness mostly repeats.", "note": "This is one small glass. Its step scatters from glass to glass by 0.6 to 1.2 V, depending on the layer, so only the mean of many is a prediction. A state's shares are as the DFT code divides it among the atoms, and another division would give other shares.", "zero_of_the_shifts": "The blank only adds HfO₂ to HfO₂, which should shift nothing, yet its vacuum step lies 0.26 ± 0.05 V from that of the stack with no layer, for an unknown cause. So the zero of these shifts is unsure by about that much, and those from the blank were mostly more negative than the measured ones.", "threshold_shift_of_all_cells_V": {"mean": -0.654, "standard_error": 0.082, "cells": 128, "mean_from_the_stack_with_no_layer": -0.389}, "r2SCAN": {"vacuum_step_hafnia_less_silica_eV": -0.26, "slab_gap_eV": 3.982, "highest_filled_state_shares": {"O": 0.92, "Si": 0.01, "Hf": 0.02, "Li": 0.01, "Sc": 0.04}, "lowest_empty_state_shares": {"O": 0.4, "Si": 0.04, "Hf": 0.22, "Li": 0.02, "Sc": 0.33}, "threshold_shift_V": -1.43, "largest_force_left_eV_per_angstrom": 0.099, "dopants": {"Li": {"effective_coordination_number": 2.68, "oxygen_bond_angstrom": 1.917, "share_of_its_oxygens_on_Si": 0.67, "share_of_its_oxygens_on_Hf": 0.44}, "Sc": {"effective_coordination_number": 4.39, "oxygen_bond_angstrom": 2.05, "share_of_its_oxygens_on_Si": 0.42, "share_of_its_oxygens_on_Hf": 0.63}}, "Si_O_Si_bridges": 42, "oxygens_on_one_Si": 13, "O_O_bonds": 0}, "structure_from_the_learned_potentials": {"cell_angstrom": [10.5, 10.5, 28.0], "elements": "O O O O O O O O O Si O O Si Si O Si Si Si O O O O O O O Si O O O O O Si O O O O O O O O O O Si Si Si O Si O O O Si O O O Si Si O O Si Si Si O Si O Si Si O O Si O Si Si O Hf O O O O O O O Hf Hf O O O Hf Hf O Hf O O O Hf Hf O Hf O O O Hf O O O O O O Hf O O O O Hf O O Hf O Hf Hf O O O O Hf O Hf O O O O O Hf O Hf Hf O Hf Hf O Hf O Hf O O O O Li O Li Li Sc O O O Sc O O Sc Sc Li", "tags": "1001000100101011101011011101100011011110001100100000001011101111101100002221211212211121211222111111121212112122211111221221121112222212212221221111111111111111", "positions_angstrom": [[9.931, 2.722, 11.085], [7.977, 2.748, 7.026], [0.426, 9.484, 7.608], [3.484, 8.817, 12.775], [2.584, 2.646, 5.898], [4.185, 0.449, 6.36], [9.515, 9.741, 5.422], [1.581, 5.352, 10.088], [2.039, 4.202, 7.925], [7.746, 1.691, 8.222], [1.257, 8.635, 11.317], [6.371, 1.012, 7.765], [2.959, 1.313, 9.508], [0.568, 9.525, 5.982], [5.878, 1.614, 11.673], [5.307, 5.111, 9.875], [1.343, 5.483, 11.722], [9.56, 9.828, 8.396], [7.093, 9.682, 14.946], [1.297, 8.131, 5.485], [8.503, 6.155, 10.263], [3.188, 10.272, 9.941], [8.597, 4.931, 5.785], [9.175, 8.249, 11.751], [7.267, 2.186, 9.725], [0.351, 4.266, 14.214], [0.085, 3.268, 6.397], [6.168, 4.323, 13.154], [5.66, 6.095, 11.121], [8.351, 9.051, 7.641], [9.152, 0.88, 8.226], [5.559, 10.349, 7.018], [2.144, 2.216, 10.484], [10.38, 6.082, 12.053], [2.138, 6.81, 7.66], [3.666, 7.919, 10.239], [9.834, 9.769, 9.95], [4.581, 9.809, 15.696], [1.311, 4.226, 12.786], [9.245, 4.48, 8.368], [2.243, 1.184, 8.051], [7.773, 6.522, 7.736], [8.942, 6.692, 11.704], [6.088, 10.497, 12.099], [9.147, 3.828, 6.86], [1.614, 5.299, 5.602], [5.667, 2.309, 10.228], [8.038, 7.598, 5.399], [1.598, 0.23, 5.649], [6.657, 4.666, 8.995], [1.607, 3.85, 6.406], [4.051, 5.562, 8.918], [10.165, 6.702, 6.765], [6.602, 9.758, 5.878], [5.783, 0.266, 15.045], [1.216, 6.734, 6.325], [0.669, 2.856, 14.917], [7.734, 6.392, 12.746], [4.444, 9.274, 9.736], [2.69, 1.112, 6.482], [6.109, 5.912, 12.704], [2.494, 6.512, 12.182], [10.317, 9.335, 11.428], [5.597, 9.635, 10.824], [2.753, 8.05, 11.62], [8.066, 5.465, 8.916], [4.544, 1.729, 9.251], [10.187, 0.066, 12.488], [8.619, 6.443, 6.363], [5.19, 9.317, 8.25], [2.451, 5.576, 8.673], [8.099, 9.102, 6.029], [5.73, 3.915, 20.784], [4.26, 7.415, 22.171], [2.965, 2.168, 22.546], [4.351, 5.687, 18.671], [5.407, 9.165, 22.597], [7.125, 5.661, 18.776], [4.791, 4.034, 16.88], [8.26, 3.916, 20.594], [8.317, 1.852, 13.839], [6.847, 5.665, 21.074], [1.596, 2.168, 21.071], [1.849, 2.125, 18.911], [9.576, 5.433, 18.136], [10.156, 7.785, 17.418], [1.597, 9.167, 21.069], [0.809, 5.905, 17.152], [0.158, 2.165, 22.598], [3.03, 0.382, 18.559], [5.504, 7.018, 13.705], [2.966, 9.17, 22.544], [2.964, 5.671, 22.545], [4.26, 0.415, 22.174], [8.518, 3.715, 18.504], [2.035, 0.467, 16.826], [3.226, 3.918, 18.444], [5.252, 0.089, 13.459], [1.763, 3.973, 17.062], [6.366, 0.456, 16.836], [7.54, 3.66, 14.603], [3.01, 7.417, 20.586], [1.862, 9.163, 18.895], [5.405, 5.664, 22.596], [10.125, 0.305, 15.858], [8.215, 5.668, 22.55], [5.818, 1.976, 15.04], [5.922, 2.333, 17.248], [0.48, 3.918, 20.784], [7.211, 8.915, 18.926], [0.481, 7.417, 20.784], [0.159, 9.167, 22.597], [9.511, 7.416, 22.176], [1.65, 8.7, 14.834], [7.562, 3.484, 16.67], [5.887, 5.725, 17.125], [6.982, 5.545, 15.379], [8.999, 10.316, 14.288], [4.259, 3.914, 22.174], [8.26, 0.417, 20.592], [7.348, 7.552, 16.819], [8.216, 2.169, 22.551], [8.262, 7.416, 20.592], [0.785, 2.059, 16.759], [1.843, 5.743, 18.94], [6.848, 2.167, 21.076], [4.418, 9.283, 18.577], [9.223, 8.32, 14.468], [4.277, 2.03, 18.359], [3.01, 0.417, 20.588], [5.732, 0.417, 20.784], [9.513, 0.415, 22.175], [0.482, 0.417, 20.78], [1.595, 5.668, 21.07], [3.321, 7.45, 18.501], [5.407, 2.166, 22.601], [6.848, 9.166, 21.074], [5.985, 9.072, 17.35], [5.734, 7.416, 20.783], [9.51, 3.916, 22.178], [8.216, 9.169, 22.549], [8.52, 7.317, 18.461], [3.008, 3.917, 20.59], [0.157, 5.667, 22.599], [6.964, 2.443, 18.95], [0.685, 5.607, 15.091], [0.617, 3.114, 9.723], [7.647, 10.301, 12.302], [1.054, 2.333, 11.962], [0.378, 7.41, 14.262], [8.641, 1.662, 11.807], [5.023, 3.724, 10.637], [4.806, 7.394, 16.802], [2.194, 7.343, 16.878], [7.44, 7.482, 14.723], [9.808, 2.425, 17.949], [9.251, 4.367, 13.965], [0.909, 9.213, 16.549], [3.563, 8.36, 14.658], [5.155, 2.603, 13.241]]}, "structure_after_r2SCAN": {"cell_angstrom": [10.5, 10.5, 28.0], "elements": "O O O O O O O O O Si O O Si Si O Si Si Si O O O O O O O Si O O O O O Si O O O O O O O O O O Si Si Si O Si O O O Si O O O Si Si O O Si Si Si O Si O Si Si O O Si O Si Si O Hf O O O O O O O Hf Hf O O O Hf Hf O Hf O O O Hf Hf O Hf O O O Hf O O O O O O Hf O O O O Hf O O Hf O Hf Hf O O O O Hf O Hf O O O O O Hf O Hf Hf O Hf Hf O Hf O Hf O O O O Li O Li Li Sc O O O Sc O O Sc Sc Li", "tags": "1001000100101011101011011101100011011110001100100000001011101111101100002221211212211121211222111111121212112122211111221221121112222212212221221111111111111111", "positions_angstrom": [[10.154, 2.796, 11.102], [7.977, 2.748, 7.026], [0.426, 9.484, 7.608], [3.575, 8.977, 12.485], [2.584, 2.646, 5.898], [4.185, 0.449, 6.36], [9.515, 9.741, 5.422], [1.624, 5.364, 10.086], [2.039, 4.202, 7.925], [7.746, 1.691, 8.222], [1.271, 8.508, 11.175], [6.371, 1.012, 7.765], [3.037, 1.351, 9.46], [0.568, 9.525, 5.982], [5.532, 1.461, 11.591], [5.315, 5.102, 9.895], [1.453, 5.482, 11.717], [9.56, 9.828, 8.396], [7.75, 9.52, 14.702], [1.297, 8.131, 5.485], [8.562, 6.169, 10.237], [3.318, 10.335, 9.949], [8.597, 4.931, 5.785], [9.196, 8.22, 11.787], [7.22, 2.211, 9.706], [0.735, 4.122, 14.237], [0.085, 3.268, 6.397], [6.425, 4.215, 13.165], [5.739, 6.037, 11.173], [8.351, 9.051, 7.641], [9.152, 0.88, 8.226], [5.559, 10.349, 7.018], [2.266, 2.287, 10.434], [10.469, 6.017, 12.034], [2.138, 6.81, 7.66], [3.637, 7.888, 10.092], [9.871, 9.737, 9.941], [5.304, 9.591, 15.694], [1.575, 4.224, 12.761], [9.245, 4.48, 8.368], [2.243, 1.184, 8.051], [7.773, 6.522, 7.736], [9.047, 6.644, 11.677], [6.213, 10.463, 11.883], [9.147, 3.828, 6.86], [1.614, 5.299, 5.602], [5.633, 2.302, 10.2], [8.038, 7.598, 5.399], [1.598, 0.23, 5.649], [6.657, 4.666, 8.995], [1.607, 3.85, 6.406], [4.051, 5.562, 8.918], [10.165, 6.702, 6.765], [6.602, 9.758, 5.878], [6.432, 0.063, 14.956], [1.216, 6.734, 6.325], [1.167, 2.706, 14.875], [7.886, 6.309, 12.754], [4.478, 9.239, 9.716], [2.69, 1.112, 6.482], [6.263, 5.811, 12.742], [2.576, 6.554, 12.172], [10.369, 9.241, 11.38], [5.691, 9.429, 10.762], [2.794, 8.047, 11.499], [8.066, 5.465, 8.916], [4.554, 1.861, 9.097], [10.436, -0.062, 12.486], [8.619, 6.443, 6.363], [5.19, 9.317, 8.25], [2.451, 5.576, 8.673], [8.099, 9.102, 6.029], [6.446, 3.695, 20.753], [4.976, 7.196, 22.14], [3.68, 1.949, 22.515], [5.036, 5.431, 18.666], [6.123, 8.946, 22.566], [7.811, 5.462, 18.748], [5.444, 3.787, 16.857], [8.975, 3.697, 20.563], [8.842, 1.618, 13.997], [7.562, 5.446, 21.044], [2.312, 1.949, 21.04], [2.523, 1.934, 18.862], [10.249, 5.262, 18.157], [10.843, 7.601, 17.42], [2.313, 8.948, 21.038], [1.468, 5.691, 17.16], [0.874, 1.946, 22.567], [3.71, 0.191, 18.528], [5.599, 6.901, 13.723], [3.681, 8.95, 22.513], [3.679, 5.452, 22.514], [4.976, 0.196, 22.143], [9.159, 3.56, 18.468], [2.769, 0.317, 16.77], [3.895, 3.703, 18.406], [5.723, -0.284, 13.417], [2.463, 3.778, 16.979], [7.162, 0.257, 16.684], [7.894, 3.542, 14.596], [3.726, 7.198, 20.556], [2.553, 8.963, 18.825], [6.121, 5.445, 22.566], [10.826, 0.112, 15.985], [8.93, 5.448, 22.52], [6.339, 1.768, 14.928], [6.59, 2.082, 17.242], [1.196, 3.698, 20.754], [7.906, 8.728, 18.906], [1.197, 7.198, 20.753], [0.874, 8.947, 22.566], [10.227, 7.197, 22.146], [2.376, 8.533, 14.871], [8.098, 3.416, 16.647], [6.532, 5.487, 17.143], [7.445, 5.443, 15.277], [9.686, 10.217, 14.465], [4.975, 3.695, 22.144], [8.976, 0.197, 20.561], [8.052, 7.408, 16.764], [8.932, 1.949, 22.521], [8.977, 7.196, 20.562], [1.473, 1.895, 16.725], [2.541, 5.478, 18.921], [7.563, 1.948, 21.046], [5.104, 9.13, 18.584], [9.886, 8.178, 14.467], [4.983, 1.797, 18.359], [3.726, 0.198, 20.557], [6.448, 0.198, 20.754], [10.228, 0.196, 22.144], [1.197, 0.197, 20.75], [2.311, 5.449, 21.04], [4.027, 7.232, 18.478], [6.122, 1.946, 22.57], [7.564, 8.947, 21.043], [6.651, 8.902, 17.366], [6.45, 7.196, 20.752], [10.226, 3.697, 22.147], [8.932, 8.95, 22.518], [9.204, 7.137, 18.427], [3.723, 3.698, 20.559], [0.873, 5.448, 22.568], [7.662, 2.212, 18.898], [1.091, 5.431, 15.134], [0.746, 3.153, 9.687], [7.767, 10.61, 11.715], [1.334, 2.464, 11.92], [1.066, 7.277, 14.316], [9.096, 1.568, 11.964], [5.04, 3.721, 10.677], [5.533, 7.201, 16.968], [2.855, 7.098, 16.906], [8.109, 7.374, 14.713], [10.469, 2.327, 17.851], [9.631, 4.175, 13.979], [1.696, 8.989, 16.63], [4.246, 8.488, 14.253], [5.355, 2.583, 13.249]]}, "run_times": ["melt and quench of 2 cells with the learned potential PET-MAD, 64 runs (160 atoms): 2,253 to 5,041 s each on 4 vCPUs (AMD EPYC, Intel Xeon).", "r²SCAN relaxation, 128 runs (160 atoms): 98 to 742 s each on 16 vCPUs (AMD EPYC, Intel Xeon).", "HSE06 single point, 4 runs (160 atoms): 437 to 565 s each on 16 vCPUs (AMD EPYC)."]}